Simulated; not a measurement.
{"formula": "SnNb2O6", "space_group": "R3", "property": "dielectric response", "method": {"name": "r²SCAN perturbation theory, at 0 K", "program": "dft", "known_error": "In our tests against measurements, in r²SCAN, electronic permittivities over 5, in transition metals' compounds, were typically 16% too high (12 crystals)."}, "notes": ["The indices and the reflectance, at normal incidence, hold well below the gap and above the vibrations, and the polarisability is by Clausius and Mossotti's relation. A single permittivity is a mean over directions, and the single index and the reflectance follow from the mean electronic permittivity. The principal indices are listed lowest first, and the birefringence is their spread.", "Tensors have x along a and y in the plane of a and b, and a Born tensor is that of the atom at its site's listed position, with a row for each direction of the field. An element's sites are numbered in the structure's order.", "The listed frequencies are harmonic, at Γ and transverse, with each degenerate set given once. Stability away from Γ wasn't calculated.", "The values leave out spin–orbit coupling.", "The remaining notes are on the crystal's structure and ground state.", "The gap in r²SCAN is typically 20 to 30% too narrow, by our tests."], "caution": "Some of these results are doubtful; see the notes after them.", "structure": {"cell": {"a": 10.56, "c": 11.664}, "sites": [["Sn", "3a", 0, 0, 0], ["Sn", "3a", 0, 0, 0.2713], ["Sn", "3a", 0, 0, 0.6055], ["Nb", "9b", 0.0043, 0.6559, 0.8281], ["Nb", "9b", 0.0184, 0.3386, 0.1247], ["O", "9b", 0.021, 0.5101, 0.4444], ["O", "9b", 0.0517, 0.3803, 0.9737], ["O", "9b", 0.0519, 0.676, 0.9789], ["O", "9b", 0.0891, 0.1781, 0.1266], ["O", "9b", 0.1793, 0.3599, 0.5034], ["O", "9b", 0.1987, 0.0998, 0.5029]], "relaxed_in": "r²SCAN", "starting_structure": "a guess, made by putting other elements into another crystal's structure, and relaxing or resizing it with learned potentials"}, "values": {"static_permittivity": null, "electronic_permittivity": 5.42, "ionic_permittivity": null, "refractive_index": 2.33, "principal_refractive_indices": [2.3, 2.341, 2.341], "birefringence": 0.041, "reflectance_below_the_gap": 0.159, "electronic_polarisability_Å3_per_formula_unit": 17.8, "static_permittivity_tensor": null, "electronic_permittivity_tensor": [[5.48, 0, 0], [0, 5.48, 0], [0, 0, 5.29]], "born_charges_e": [{"site": "Sn1", "mean": 2.74, "tensor": [[2.62, 0, 0], [0, 2.62, 0], [0, 0, 2.98]]}, {"site": "Sn2", "mean": 3.37, "tensor": [[3.47, 0.03, 0], [-0.03, 3.47, 0], [0, 0, 3.15]]}, {"site": "Sn3", "mean": 2.99, "tensor": [[3.2, 0.01, 0], [-0.01, 3.2, 0], [0, 0, 2.57]]}, {"site": "Nb1", "mean": 7.25, "tensor": [[7.45, 0.26, -0.31], [0.69, 7.23, -0.74], [1.13, 0.18, 7.07]]}, {"site": "Nb2", "mean": 7.24, "tensor": [[6.98, 0.29, -0.23], [-0.09, 7.69, 0.7], [-0.48, -0.88, 7.06]]}, {"site": "O1", "mean": -3.08, "tensor": [[-2.69, 2.38, 0.43], [2.28, -5.21, -0.56], [0.49, -0.47, -1.33]]}, {"site": "O2", "mean": -2.74, "tensor": [[-1.29, -0.26, 0.19], [-0.18, -1.56, 0.38], [-0.04, 0.6, -5.39]]}, {"site": "O3", "mean": -2.75, "tensor": [[-1.66, 0.03, -0.21], [0.02, -1.19, -0.11], [-0.23, -0.43, -5.39]]}, {"site": "O4", "mean": -2.88, "tensor": [[-2.7, 0.03, -0.23], [0.06, -3.95, -0.42], [-0.01, -0.05, -2.01]]}, {"site": "O5", "mean": -3.1, "tensor": [[-6.69, -0.1, -0.74], [-0.21, -1.34, -0.11], [-0.71, -0.25, -1.27]]}, {"site": "O6", "mean": -2.97, "tensor": [[-3.59, -0.2, 1.18], [-0.12, -3.69, 0.3], [0.51, 0.12, -1.64]]}], "infrared_active_frequencies_cm-1": [9, 87, 90, 93, 99, 106, 114, 117, 138, 148, 167, 170, 173, 193, 206, 211, 214, 225, 238, 242, 248, 251, 263, 278, 287, 310, 314, 316, 336, 356, 357, 372, 378, 402, 403, 419, 420, 442, 461, 466, 486, 497, 517, 579, 589, 641, 668, 671, 699, 872, 888, 937], "permittivity_that_each_adds": null, "other_optical_frequencies_cm-1": [], "highest_polar_longitudinal_frequency_cm-1": 937}, "ground_state": {"method": "r²SCAN", "program": "dft", "energy_above_hull_meV_per_atom": 29, "magnetic_order": "none"}, "notes_on_the_results": {"notes": ["The static permittivity is too unsure to count as a result. A polar vibration, at 9 cm⁻¹, is too near zero to tell whether the crystal would distort, since for such a vibration a real frequency under 20 cm⁻¹ can't be told from an imaginary one. As calculated, the static permittivity would be 943 in the plane of a and b and 18.6 along c, with a mean of 635. The polar vibrations' mean frequency, weighted by what each adds and taken over inverse squares, is only roughly 9 cm⁻¹.", "The lowest optical vibration's kinetic energy is 90% Sn, and the highest one's 95% O.", "The stiffness against its softest strain is too small, or too uncertain, to tell whether the structure is mechanically stable.", "The remaining notes are on the crystal's structure and ground state.", "The crystal lies 29 meV per atom above another structure of this formula, a measured one (COD 9004194) in space group C2/c."]}, "run_times": {"this_property": ["r²SCAN DFPT Γ-point phonons, permittivity and Born charges with their ground state (27 atoms, 54 k-points, further k-points of its own for the field's response): 4.5 min on 16 vCPUs (Intel Xeon)."]}}